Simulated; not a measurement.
{"case": "Sb in place of Si at the interface of Sc₃Si₅(11-20) on Si(001)", "method": "The results below are calculated by density functional theory, and not measured. Each follows the name of its functional. The learned potential PET-MAD relaxed 251 starting structures. From its lowest, undistorted sites and displacements of the best, r²SCAN in our DFT code (PAW, 500 eV, Gaussian smearing of 0.1 eV) relaxed 32 to 0.02 eV/Å on a shifted 3×2 k-mesh, and gave the listed sites' values on 6×4. The slab has a dipole correction. Its two ends are held, at the distance that PET-MAD's relaxation or else the clean cell gave, unless r²SCAN's stress across it was over 0.3 GPa and so reset that. HSE06, also in our DFT code, ran on the whole cell at r²SCAN's structures. Its value is its difference from r²SCAN on 3×2, added to r²SCAN's. Taking that on 2×1 instead moves the energies and shifts that are given by up to 0.11 eV. For 4 of HSE06's sites our DFT code warned that a state with a gap or unpaired electrons might lie lower, which wasn't pursued. Band edges are the bulk crystal's in the same functional, placed in the cell by the potential at its atoms. For the lower density, only each region's lowest site, and any undistorted rival of a distorted one, were relaxed again by r²SCAN in a wider cell, with spin where they had it and values on 3×3. The meshes leave a change of under about 0.03 eV between the densities unresolved. A site has spin only where a moment is given. Nothing has spin–orbit coupling.", "check_against_measurements": "This method failed its check against measurements: r²SCAN missed 14 segregation and partition energies at silicides and germanides by 0.46 eV (root mean square), against 0.28 eV for guessing zero, though nearly all of those rest on one study each and about half weren't at equilibrium. Its shifts at the lowest site missed 22 measured changes in the effective barrier, mostly at unknown densities of dopant, by 0.26 eV, against 0.29 eV for guessing no change, and had the right sign for only 11 of the 15 that were 0.1 eV or more. No measurement tested the segregation energy from the semiconductor's interior, which site is lowest, the barriers themselves, or any value in HSE06 or at the lower density.", "numerical_checks": "In 24 cases at contacts, r²SCAN single points in VASP came within 0.08 eV of our DFT code's for one segregation energy each and any shift, and a finer k-mesh moved those by up to 0.04 eV. A longer search found no lower site for that energy but for a form of Se in Si that only a dense sheet can take. A slab thinner by a fifth moved four dopants' energies at one contact by up to 0.07 eV from the semiconductor's interior and 0.13 eV from the metal's.", "limits": "This is one ordered interface at 0 K, with one dopant atom in each cell. It has no steps, dislocations, vacancies, clusters or second phases, which can dominate a real sample, and nothing tests whether so much of the dopant would dissolve.", "interface": "Calculated figures here are r²SCAN's, unless another method is named. Sc₃Si₅ (AlB₂ type with ordered vacancies, space group P-62m, with a = 6.30 and c = 3.89 Å before straining) is laid with its (11-20) face on Si(001), and its [0 0 0 1] direction along the semiconductor's [1 −1 0]. The semiconductor has r²SCAN's own lattice, and the contact is strained to fit it, by −0.9% along that direction and +5.8% across it. That leaves it under a mean tension of 2.7 GPa, which a relaxed film lacks. That stress lowers a dopant's energy inside the contact by about 0.08 eV for each 5 Å³ that it adds, and does the opposite for one that shrinks the crystal. This orientation was picked because it fits a small cell, and needn't be the one in which a real film grows. The Si ends in a plane of 6 Si, with 1 bond between those atoms. The next plane has 4 Si, and the one over it 6 Sc. The bonds from the semiconductor to the contact, up to 1.2 times the sum of the covalent radii, are 12 Si–Sc of 2.97 to 3.13 Å and 8 Si–Si of 2.37 to 2.38 Å. The slab has 29 Å of the semiconductor under 17 Å of the contact. The contact's far face is held on the strained crystal's sites, and is bare. Hydrogen closes every bond of the semiconductor's far face. The learned potential PET-MAD searched over where each crystal ends and how the two lie, with single atoms of Sc and Si added or removed, and r²SCAN relaxed 10 of its lowest structures. The lowest of those was taken. Short anneals with that potential then found no lower arrangement of the same atoms. The search may have missed a lower structure, and kept only abrupt ones, so any mixing or further reaction of the two crystals is left out. The structure wasn't compared with a measured one.", "definitions": "The segregation energy is that of the cell with Sb on the lowest site found at the interface, less that with it on the lowest found in one side's interior, both in place of Si. It is negative where the dopant prefers the interface, which reaches from about 3.6 Å under the boundary to 4.2 Å over it. The boundary is the height at which Si, below, meets Sc₃Si₅. The energies in sites count from that lowest site at the interface. Every cell is neutral and has one dopant, so in an interior too the dopants form a sheet. Its carriers can pass to the other side, 1 to 2 nm away, so that reference isn't a bulk crystal's at a set Fermi level. The shift is the doped cell's barrier for electrons less the clean cell's, from the electrostatic potential at the deep atoms of each side, so that it includes any band bending in the first 1 to 2 nm. The barrier for holes changes by as much the other way. A barrier lies between the Fermi level and a band edge of bulk Si, and is negative where the Fermi level is in that band. Sb was also tried in place of Sc or as an interstitial, with DFT only where the potential put that near the lowest. Sites that replace different atoms are compared at the chemical potentials that the crystals Si and Sc₃Si₅ set.", "warnings": ["Some of these results are doubtful; see the notes after them."], "dopant_density_in_1e14_per_cm2": 1.12, "segregation_energy_eV": {"from the interior of Si": {"r2SCAN": -1.38, "HSE06": -1.56}, "from the interior of Sc₃Si₅": {"r2SCAN": -0.48, "HSE06": -0.46}}, "electron_barrier_shift_eV": {"r2SCAN": -0.03, "HSE06": -0.03}, "lowest_site_at_the_interface": {"relaxed_in": "r2SCAN", "place": "the first atomic layer of Si", "sort": "in place of Si", "height_over_the_boundary_A": -0.6, "neighbours": "3 Si at 2.60 to 2.67 Å and 2 Sc at 3.16 to 3.17 Å", "replaces_atom": 129, "largest_move_of_another_atom_A": 0.8}, "partition_energy_eV": {"inside Sc₃Si₅ less inside Si": {"r2SCAN": -0.9, "HSE06": -1.09}}, "barriers_eV": {"r2SCAN": {"clean": {"for electrons": 0.06, "for holes": 0.71}, "doped": {"for electrons": 0.03, "for holes": 0.74}}, "HSE06": {"clean": {"for electrons": 0.14, "for holes": 1.01}, "doped": {"for electrons": 0.11, "for holes": 1.04}}}, "at_a_lower_density_in_r2SCAN": {"dopant_density_in_1e14_per_cm2": 0.56, "segregation_energy_eV": {"from the interior of Si": -1.26, "from the interior of Sc₃Si₅": -0.48}, "electron_barrier_shift_eV": -0.01, "neighbours_at_the_interface": "3 Si at 2.60 to 2.66 Å and 2 Sc at 3.15 Å"}, "sites": [{"relaxed_in": "r2SCAN", "place": "the interior of Si", "sort": "in place of Si", "height_over_the_boundary_A": -15.6, "neighbours": "4 Si at 2.56 Å", "replaces_atom": 63, "counts_as_the_interface": false, "energy_eV": {"r2SCAN": 1.38, "HSE06": 1.56}, "raises_the_upper_ends_levels_against_the_lowers_by_eV": {"r2SCAN": 0.15}}, {"relaxed_in": "r2SCAN", "place": "the seventh atomic layer of Si", "sort": "in place of Si", "height_over_the_boundary_A": -8.8, "neighbours": "4 Si at 2.57 Å", "replaces_atom": 101, "counts_as_the_interface": false, "energy_eV": {"r2SCAN": 1.33}}, {"relaxed_in": "r2SCAN", "place": "the third atomic layer of Si", "sort": "in place of Si", "height_over_the_boundary_A": -3.2, "neighbours": "4 Si at 2.56 to 2.60 Å", "replaces_atom": 145, "largest_move_of_another_atom_A": 0.9, "counts_as_the_interface": true, "energy_eV": {"r2SCAN": 1.14, "HSE06": 1.15}, "electron_barrier_shift_eV": {"r2SCAN": -0.11, "HSE06": -0.19}}, {"relaxed_in": "r2SCAN", "place": "the first atomic layer of Si", "sort": "in place of Si", "height_over_the_boundary_A": -0.6, "neighbours": "3 Si at 2.60 to 2.67 Å and 2 Sc at 3.16 to 3.17 Å", "replaces_atom": 129, "largest_move_of_another_atom_A": 0.8, "counts_as_the_interface": true, "energy_eV": {"r2SCAN": 0.0, "HSE06": 0.0}, "electron_barrier_shift_eV": {"r2SCAN": -0.03, "HSE06": -0.03}}, {"relaxed_in": "r2SCAN", "place": "the first atomic layer of Sc₃Si₅", "sort": "in place of Si", "height_over_the_boundary_A": 0.7, "neighbours": "2 Si at 2.60 Å and 4 Sc at 3.04 Å", "replaces_atom": 137, "largest_move_of_another_atom_A": 0.9, "counts_as_the_interface": true, "energy_eV": {"r2SCAN": 0.16}, "electron_barrier_shift_eV": {"r2SCAN": 0.14}}, {"relaxed_in": "r2SCAN", "place": "the first atomic layer of Sc₃Si₅", "sort": "in place of Si", "height_over_the_boundary_A": 0.8, "neighbours": "2 Si at 2.60 Å and 4 Sc at 3.02 to 3.03 Å", "replaces_atom": 141, "largest_move_of_another_atom_A": 0.9, "counts_as_the_interface": true, "energy_eV": {"r2SCAN": 0.2}, "electron_barrier_shift_eV": {"r2SCAN": 0.14}}, {"relaxed_in": "r2SCAN", "place": "the third atomic layer of Sc₃Si₅", "sort": "in place of Si", "height_over_the_boundary_A": 2.8, "neighbours": "6 Sc at 2.88 to 2.95 Å", "replaces_atom": 170, "largest_move_of_another_atom_A": 1.6, "counts_as_the_interface": true, "energy_eV": {"r2SCAN": 0.19}, "electron_barrier_shift_eV": {"r2SCAN": 0.01}}, {"relaxed_in": "r2SCAN", "place": "the interior of Sc₃Si₅", "sort": "in place of Si", "height_over_the_boundary_A": 8.4, "neighbours": "4 Si at 2.66 to 3.03 Å and 6 Sc at 2.96 to 3.14 Å", "replaces_atom": 214, "counts_as_the_interface": false, "energy_eV": {"r2SCAN": 0.83}}, {"relaxed_in": "r2SCAN", "place": "the interior of Sc₃Si₅", "sort": "in place of Si", "height_over_the_boundary_A": 8.8, "neighbours": "1 Si at 2.57 Å and 6 Sc at 2.90 to 3.07 Å", "replaces_atom": 185, "moved_off_that_site_A": 0.4, "largest_move_of_another_atom_A": 1.5, "counts_as_the_interface": false, "energy_eV": {"r2SCAN": 0.48, "HSE06": 0.46}}, {"relaxed_in": "r2SCAN", "place": "the interior of Sc₃Si₅", "sort": "in place of Si", "height_over_the_boundary_A": 10.0, "neighbours": "6 Sc at 2.92 to 2.99 Å", "replaces_atom": 215, "largest_move_of_another_atom_A": 1.3, "counts_as_the_interface": false, "energy_eV": {"r2SCAN": 0.54}}], "change_in_an_electrons_potential_energy": {"about": "In r²SCAN, with the dopant on that lowest site: the median over the other atoms in slices of 4 Å, against the deep atoms of Si.", "height_over_the_boundary_A": [-29, -27, -22, -18, -14, -10, -6, -2, 2, 6, 10, 14, 17], "eV": [0.0, 0.0, 0.0, 0.0, 0.0, 0.0, -0.01, 0.03, 0.06, 0.09, 0.03, 0.03, 0.03]}, "structures": {"about": "Cartesian positions in Å, both relaxed in r²SCAN. The doped one has the lowest site at the interface, and began from PET-MAD's relaxed structure. Atoms count from 1.", "cell": [[7.6993, 0.0, 0.0], [0.0, 11.5489, 0.0], [0.0, 0.0, 61.4403]], "boundary_z": 37.01, "held_atoms": [1, 2, 9, 10, 17, 18, 25, 26, 33, 34, 41, 42, 49, 50, 51, 52, 53, 54, 55, 56, 57, 58, 59, 60, 203, 204, 205, 206, 207, 208, 231, 232, 233, 234, 235, 236], "clean": ["Si 1.612 9.623 7.817", "Si 1.960 11.547 9.103", "Si 3.880 7.698 10.462", "Si 3.843 9.622 11.823", "Si 5.769 5.773 13.184", "Si 5.771 7.698 14.546", "Si 7.696 3.849 15.907", "Si 7.696 5.773 17.268", "Si 1.611 1.923 7.817", "Si 1.960 3.848 9.103", "Si 3.880 11.547 10.463", "Si 3.843 1.923 11.823", "Si 5.768 9.623 13.184", "Si 5.771 11.548 14.545", "Si 7.696 7.698 15.907", "Si 7.696 9.623 17.268", "Si 1.612 5.772 7.815", "Si 1.960 7.697 9.101", "Si 3.880 3.848 10.462", "Si 3.844 5.773 11.822", "Si 5.768 1.924 13.184", "Si 5.771 3.849 14.545", "Si 7.696 11.548 15.907", "Si 7.696 1.924 17.268", "Si 5.461 9.623 7.817", "Si 5.809 11.547 9.104", "Si 0.031 7.698 10.462", "Si 7.694 9.623 11.823", "Si 1.919 5.773 13.184", "Si 1.922 7.698 14.546", "Si 3.846 3.849 15.907", "Si 3.847 5.773 17.270", "Si 5.461 1.923 7.818", "Si 5.810 3.848 9.103", "Si 0.031 11.548 10.463", "Si 7.693 1.924 11.823", "Si 1.919 9.623 13.184", "Si 1.922 11.548 14.546", "Si 3.846 7.698 15.908", "Si 3.847 9.623 17.269", "Si 5.461 5.773 7.819", "Si 5.810 7.699 9.102", "Si 0.031 3.848 10.463", "Si 7.693 5.774 11.823", "Si 1.919 1.924 13.184", "Si 1.922 3.849 14.545", "Si 3.846 11.548 15.908", "Si 3.847 1.924 17.270", "H 0.139 9.620 7.616", "H 2.179 9.625 6.444", "H 0.138 1.923 7.613", "H 2.178 1.923 6.444", "H 0.140 5.771 7.607", "H 2.183 5.771 6.444", "H 6.030 9.625 6.444", "H 3.989 9.624 7.611", "H 3.988 1.925 7.616", "H 6.027 1.922 6.444", "H 6.025 5.771 6.445", "H 3.988 5.775 7.619", "Si 1.921 1.924 18.631", "Si 1.921 3.849 19.993", "Si 3.847 11.548 21.353", "Si 3.847 1.924 22.714", "Si 5.771 9.623 24.077", "Si 5.768 11.547 25.440", "Si 7.697 7.697 26.792", "Si 7.697 9.624 28.146", "Si 1.915 5.775 29.522", "Si 1.898 7.696 30.891", "Si 3.847 3.857 32.232", "Si 1.921 5.773 18.631", "Si 1.922 7.698 19.992", "Si 3.847 3.849 21.352", "Si 3.847 5.773 22.714", "Si 5.769 1.923 24.079", "Si 5.769 3.849 25.440", "Si 7.697 0.002 26.793", "Si 7.697 1.924 28.158", "Si 1.897 9.624 29.532", "Si 1.901 0.002 30.892", "Si 3.847 7.711 32.206", "Si 1.921 9.623 18.631", "Si 1.921 11.548 19.992", "Si 3.847 7.698 21.353", "Si 3.847 9.624 22.714", "Si 5.769 5.774 24.079", "Si 5.767 7.700 25.440", "Si 7.697 3.848 26.797", "Si 7.697 5.775 28.154", "Si 1.920 1.922 29.522", "Si 1.921 3.849 30.879", "Si 3.847 11.531 32.213", "Si 5.772 1.924 18.631", "Si 5.773 3.849 19.993", "Si 7.697 11.548 21.355", "Si 7.697 1.923 22.720", "Si 1.924 9.623 24.077", "Si 1.926 11.547 25.440", "Si 3.847 7.705 26.812", "Si 3.847 9.624 28.191", "Si 5.779 5.775 29.522", "Si 5.795 7.696 30.891", "Si 7.696 3.840 32.241", "Si 5.772 5.773 18.631", "Si 5.772 7.698 19.992", "Si 7.697 3.849 21.358", "Si 7.697 5.775 22.720", "Si 1.926 1.923 24.079", "Si 1.925 3.849 25.440", "Si 3.847 11.541 26.810", "Si 3.847 1.920 28.165", "Si 5.797 9.624 29.532", "Si 5.793 0.002 30.892", "Si 7.696 7.661 32.301", "Si 5.772 9.623 18.631", "Si 5.772 11.548 19.992", "Si 7.697 7.698 21.355", "Si 7.697 9.623 22.717", "Si 1.925 5.774 24.079", "Si 1.927 7.700 25.440", "Si 3.847 3.849 26.807", "Si 3.847 5.777 28.168", "Si 5.774 1.922 29.522", "Si 5.773 3.849 30.879", "Si 7.696 0.042 32.299", "Si 3.846 5.809 33.565", "Si 5.703 2.028 34.978", "Si 5.066 3.852 36.390", "Si 7.696 0.201 37.576", "Si 3.847 9.616 33.587", "Si 5.723 5.667 34.976", "Si 5.811 7.656 36.257", "Si 3.846 1.902 33.548", "Si 5.766 9.623 34.952", "Si 5.719 0.039 36.260", "Si 7.696 7.516 37.722", "Si 7.696 5.704 33.667", "Si 1.990 2.028 34.978", "Si 2.627 3.852 36.390", "Si 3.846 0.170 37.734", "Si 7.696 9.631 33.609", "Si 1.970 5.667 34.976", "Si 1.881 7.657 36.257", "Si 7.696 1.983 33.689", "Si 1.927 9.623 34.952", "Si 1.974 0.039 36.260", "Si 3.846 7.515 37.580", "Sc 5.730 5.645 38.665", "Sc 5.792 2.062 38.659", "Sc 5.774 9.625 38.505", "Si 7.696 8.463 40.031", "Si 7.696 11.102 39.849", "Si 7.696 3.878 39.493", "Si 7.696 1.880 40.725", "Si 7.696 5.928 40.666", "Sc 5.781 0.092 41.779", "Sc 5.760 7.609 41.782", "Sc 5.772 3.851 41.670", "Si 7.696 2.369 43.061", "Si 7.696 5.395 43.002", "Si 7.696 9.623 42.428", "Si 7.696 7.673 43.831", "Si 7.696 0.046 43.830", "Sc 1.963 5.645 38.665", "Sc 1.901 2.062 38.659", "Sc 1.918 9.625 38.506", "Si 3.846 8.142 39.850", "Si 3.846 10.765 40.042", "Si 3.846 3.824 39.543", "Si 3.846 1.756 40.666", "Si 3.846 5.828 40.740", "Sc 1.912 0.092 41.779", "Sc 1.932 7.609 41.782", "Sc 1.921 3.851 41.670", "Si 3.846 2.286 42.998", "Si 3.846 5.348 43.068", "Si 3.846 9.626 42.438", "Si 3.846 7.661 43.840", "Si 3.846 0.022 43.839", "Sc 5.782 5.914 44.964", "Sc 5.764 1.788 44.961", "Sc 5.775 9.625 44.739", "Si 7.696 8.082 46.165", "Si 7.696 11.174 46.166", "Si 7.696 3.846 45.509", "Si 7.696 1.919 46.977", "Si 7.696 5.784 46.978", "Sc 5.770 0.152 48.126", "Sc 5.772 7.549 48.126", "Sc 5.769 3.851 47.872", "Si 7.696 2.297 49.312", "Si 7.696 5.402 49.315", "Si 7.696 9.626 48.685", "Si 7.696 7.701 50.164", "Si 7.696 -0.001 50.164", "Sc 5.771 5.949 51.251", "Sc 5.772 1.751 51.251", "Sc 5.772 9.624 51.050", "Si 7.696 8.220 52.550", "Si 7.696 11.029 52.549", "Si 7.696 3.850 51.865", "Si 7.696 1.890 53.252", "Si 7.696 5.809 53.252", "Sc 5.771 0.134 54.376", "Sc 5.771 7.565 54.376", "Sc 5.771 3.849 54.126", "Si 7.696 9.624 54.940", "Sc 1.911 5.914 44.963", "Sc 1.928 1.788 44.961", "Sc 1.917 9.625 44.739", "Si 3.846 8.094 46.174", "Si 3.846 11.153 46.172", "Si 3.846 3.856 45.514", "Si 3.846 1.911 46.975", "Si 3.846 5.789 46.975", "Sc 1.922 0.152 48.126", "Sc 1.920 7.549 48.126", "Sc 1.924 3.851 47.872", "Si 3.846 2.293 49.312", "Si 3.847 5.407 49.311", "Si 3.846 9.624 48.685", "Si 3.846 7.702 50.164", "Si 3.846 -0.002 50.165", "Sc 1.922 5.949 51.251", "Sc 1.921 1.751 51.251", "Sc 1.921 9.624 51.050", "Si 3.847 8.220 52.549", "Si 3.847 11.027 52.550", "Si 3.847 3.849 51.864", "Si 3.846 1.890 53.252", "Si 3.846 5.809 53.252", "Sc 1.922 0.134 54.376", "Sc 1.922 7.565 54.376", "Sc 1.922 3.849 54.126", "Si 3.846 9.624 54.940"], "doped": ["Si 1.612 9.623 7.674", "Si 1.960 11.547 8.959", "Si 3.880 7.697 10.316", "Si 3.843 9.621 11.675", "Si 5.768 5.772 13.034", "Si 5.770 7.697 14.394", "Si 7.695 3.847 15.753", "Si 7.695 5.771 17.112", "Si 1.611 1.923 7.674", "Si 1.960 3.848 8.959", "Si 3.880 11.547 10.317", "Si 3.843 1.923 11.675", "Si 5.768 9.621 13.034", "Si 5.770 11.546 14.393", "Si 7.695 7.696 15.753", "Si 7.695 9.621 17.113", "Si 1.612 5.772 7.672", "Si 1.960 7.697 8.958", "Si 3.880 3.847 10.317", "Si 3.843 5.772 11.675", "Si 5.768 1.922 13.034", "Si 5.770 3.847 14.393", "Si 7.695 11.545 15.753", "Si 7.695 1.922 17.112", "Si 5.461 9.623 7.673", "Si 5.809 11.547 8.960", "Si 0.031 7.698 10.316", "Si 7.693 9.622 11.675", "Si 1.919 5.772 13.034", "Si 1.921 7.697 14.394", "Si 3.846 3.847 15.753", "Si 3.846 5.771 17.113", "Si 5.461 1.923 7.675", "Si 5.810 3.848 8.960", "Si 0.031 11.547 10.317", "Si 7.693 1.923 11.675", "Si 1.918 9.621 13.035", "Si 1.921 11.546 14.394", "Si 3.846 7.696 15.754", "Si 3.846 9.621 17.114", "Si 5.461 5.773 7.676", "Si 5.810 7.699 8.959", "Si 0.031 3.848 10.317", "Si 7.693 5.773 11.675", "Si 1.918 1.922 13.034", "Si 1.921 3.847 14.393", "Si 3.846 11.546 15.754", "Si 3.846 1.922 17.113", "H 0.139 9.620 7.473", "H 2.179 9.625 6.301", "H 0.138 1.923 7.470", "H 2.178 1.923 6.301", "H 0.140 5.771 7.464", "H 2.183 5.771 6.300", "H 6.030 9.625 6.301", "H 3.989 9.624 7.467", "H 3.988 1.925 7.472", "H 6.027 1.922 6.301", "H 6.025 5.771 6.302", "H 3.988 5.775 7.476", "Si 1.920 1.921 18.472", "Si 1.920 3.846 19.832", "Si 3.845 11.545 21.191", "Si 3.845 1.922 22.550", "Si 5.769 9.619 23.909", "Si 5.767 11.544 25.268", "Si 7.693 7.692 26.619", "Si 7.690 9.618 27.970", "Si 1.914 5.776 29.348", "Si 1.898 7.704 30.708", "Si 3.846 3.857 32.047", "Si 1.920 5.771 18.472", "Si 1.920 7.695 19.832", "Si 3.845 3.845 21.190", "Si 3.845 5.768 22.550", "Si 5.768 1.921 23.911", "Si 5.769 3.845 25.274", "Si 7.693 -0.002 26.622", "Si 7.694 1.915 27.991", "Si 1.899 9.618 29.339", "Si 1.904 -0.017 30.707", "Si 3.835 7.721 32.035", "Si 1.920 9.620 18.473", "Si 1.920 11.546 19.832", "Si 3.845 7.694 21.191", "Si 3.845 9.620 22.549", "Si 5.768 5.768 23.911", "Si 5.766 7.695 25.268", "Si 7.694 3.843 26.632", "Si 7.694 5.773 27.984", "Si 1.921 1.912 29.349", "Si 1.921 3.844 30.695", "Si 3.835 11.501 32.046", "Si 5.771 1.921 18.473", "Si 5.772 3.846 19.833", "Si 7.696 11.546 21.193", "Si 7.696 1.921 22.556", "Si 1.922 9.619 23.910", "Si 1.924 11.543 25.272", "Si 3.848 7.699 26.638", "Si 3.850 9.619 28.009", "Si 5.779 5.777 29.354", "Si 5.791 7.697 30.727", "Si 7.699 3.831 32.056", "Si 5.771 5.770 18.473", "Si 5.771 7.695 19.833", "Si 7.696 3.845 21.195", "Si 7.696 5.770 22.555", "Si 1.924 1.921 23.914", "Si 1.923 3.845 25.276", "Si 3.848 11.538 26.636", "Si 3.848 1.913 27.993", "Si 5.791 9.618 29.359", "Si 5.785 -0.010 30.727", "Si 7.704 7.687 32.123", "Si 5.771 9.620 18.473", "Si 5.771 11.546 19.833", "Si 7.696 7.694 21.193", "Si 7.696 9.619 22.551", "Si 1.924 5.769 23.914", "Si 1.925 7.696 25.271", "Si 3.847 3.846 26.640", "Si 3.848 5.775 27.999", "Si 5.771 1.911 29.355", "Si 5.774 3.844 30.699", "Si 7.704 0.013 32.112", "Si 3.817 5.810 33.379", "Si 5.716 1.870 34.706", "Sb 5.095 3.841 36.288", "Si 7.695 0.236 37.336", "Si 3.843 9.599 33.455", "Si 5.745 5.811 34.713", "Si 5.897 7.663 36.154", "Si 3.819 1.895 33.345", "Si 5.769 9.614 34.822", "Si 5.638 0.019 36.150", "Si 7.691 7.579 37.742", "Si 7.726 5.713 33.452", "Si 1.989 1.992 34.816", "Si 2.422 3.844 36.267", "Si 3.852 0.119 37.743", "Si 7.702 9.636 33.474", "Si 1.955 5.693 34.821", "Si 1.797 7.643 36.152", "Si 7.728 1.957 33.481", "Si 1.927 9.615 34.836", "Si 2.056 0.042 36.148", "Si 3.849 7.490 37.350", "Sc 5.715 5.722 38.764", "Sc 5.814 1.992 38.753", "Sc 5.772 9.628 38.528", "Si 7.697 9.201 40.416", "Si 7.701 11.486 39.612", "Si 7.687 3.884 39.508", "Si 7.699 1.955 40.897", "Si 7.703 5.974 40.662", "Sc 5.784 0.016 41.739", "Sc 5.760 7.699 41.740", "Sc 5.770 3.854 41.697", "Si 7.696 2.700 43.274", "Si 7.696 5.378 42.999", "Si 7.696 9.665 42.713", "Si 7.695 7.625 43.837", "Si 7.694 0.223 43.787", "Sc 1.975 5.656 38.685", "Sc 1.879 2.058 38.675", "Sc 1.917 9.630 38.509", "Si 3.838 7.773 39.625", "Si 3.840 10.063 40.418", "Si 3.844 3.834 39.565", "Si 3.835 1.721 40.663", "Si 3.838 5.767 40.933", "Sc 1.903 0.019 41.741", "Sc 1.930 7.697 41.740", "Sc 1.916 3.854 41.690", "Si 3.840 2.311 42.995", "Si 3.840 4.976 43.295", "Si 3.842 9.587 42.715", "Si 3.844 7.470 43.780", "Si 3.844 0.073 43.841", "Sc 5.798 5.884 44.965", "Sc 5.740 1.818 44.964", "Sc 5.770 9.624 44.779", "Si 7.694 8.087 46.163", "Si 7.693 11.205 46.120", "Si 7.694 3.839 45.582", "Si 7.694 1.908 46.992", "Si 7.694 5.803 47.001", "Sc 5.773 0.146 48.121", "Sc 5.767 7.558 48.119", "Sc 5.770 3.851 47.888", "Si 7.696 2.290 49.320", "Si 7.696 5.404 49.331", "Si 7.694 9.624 48.680", "Si 7.695 7.705 50.163", "Si 7.696 -0.006 50.167", "Sc 5.771 5.955 51.257", "Sc 5.772 1.745 51.258", "Sc 5.771 9.625 51.054", "Si 7.696 8.213 52.547", "Si 7.696 11.022 52.556", "Si 7.696 3.852 51.867", "Si 7.696 1.890 53.252", "Si 7.696 5.809 53.252", "Sc 5.771 0.134 54.376", "Sc 5.771 7.565 54.376", "Sc 5.771 3.849 54.126", "Si 7.696 9.624 54.940", "Sc 1.890 5.886 44.969", "Sc 1.949 1.816 44.968", "Sc 1.919 9.624 44.783", "Si 3.846 8.048 46.116", "Si 3.845 11.161 46.166", "Si 3.844 3.861 45.595", "Si 3.845 1.897 47.001", "Si 3.845 5.797 46.993", "Sc 1.917 0.146 48.121", "Sc 1.923 7.558 48.119", "Sc 1.921 3.851 47.889", "Si 3.846 2.296 49.331", "Si 3.847 5.412 49.320", "Si 3.844 9.627 48.680", "Si 3.846 7.706 50.166", "Si 3.846 -0.004 50.165", "Sc 1.922 5.955 51.257", "Sc 1.921 1.745 51.258", "Sc 1.921 9.625 51.053", "Si 3.847 8.224 52.554", "Si 3.847 11.032 52.549", "Si 3.846 3.847 51.867", "Si 3.847 1.890 53.252", "Si 3.847 5.809 53.252", "Sc 1.922 0.134 54.376", "Sc 1.922 7.565 54.376", "Sc 1.922 3.849 54.126", "Si 3.847 9.624 54.940"]}, "notes_on_the_results": {"warnings": ["In r²SCAN the Fermi level of the doped cell lies at or past a band edge of Si. Carriers then limit the shift, which depends on the method's gap and the slab's thickness."]}, "run_times": ["r²SCAN relaxation in our DFT code, 48 runs (236 to 237 atoms): 275 to 965 s each on 16 vCPUs (AMD EPYC, Intel Xeon).", "search of the dopant's sites with the learned potential PET-MAD (236 atoms): 1,164 s on 16 vCPUs (AMD EPYC).", "r²SCAN single point in our DFT code, 15 runs (2 to 236 atoms): 3 to 722 s each on 16 vCPUs (AMD EPYC).", "r²SCAN single point in our DFT code, 13 runs (236 to 472 atoms): 354 to 813 s each on 32 vCPUs (AMD EPYC).", "HSE06 single point in our DFT code, 9 runs (236 atoms): 125 to 414 s each on 32 vCPUs (AMD EPYC).", "HSE06 single point in our DFT code (236 atoms): 242 s on 16 vCPUs (AMD EPYC).", "r²SCAN relaxation in our DFT code, 6 runs (472 atoms): 457 to 1,453 s each on 32 vCPUs (AMD EPYC).", "run in our DFT code that needed a larger machine, 2 runs (472 atoms): 641 to 761 s each on 32 vCPUs (AMD EPYC).", "r²SCAN single point in our DFT code, 2 runs (472 atoms): 603 to 783 s each on 60 vCPUs (Intel Xeon).", "r²SCAN band edges of a bulk crystal in our DFT code, 2 runs (2 atoms): 5 s each on 16 vCPUs (AMD EPYC).", "HSE06 band edges of a bulk crystal in our DFT code (2 atoms): 7 s on 16 vCPUs (AMD EPYC)."]}